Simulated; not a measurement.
{"formula": "GdRe4Si2", "space_group": "Pnnm", "property": "Raman spectrum", "method": {"name": "harmonic modes at Γ, from force constants by displacements in r²SCAN", "program": "The DFT code, with our own scripts for the modes and their symmetries", "known_error": "In our tests on 8 metals, half of 23 measured Raman lines were met within 2.1%, but three were 13 to 15% off."}, "notes": ["Only a few kinds of bond are examined in naming a mode's motion, so it may also stretch others.", "The lines' areas aren't calculated.", "The magnetic order has less symmetry than the atoms, and the modes are averaged over its domains, so any splitting that it causes is left out.", "Scattering by magnons is left out.", "The k-points can move a metal's low modes far: in our tests a denser mesh raised one by half in one metal, and made a large imaginary one real in another.", "The values leave out spin–orbit coupling.", "The remaining notes are on the crystal's structure and ground state.", "r²SCAN can choose the wrong magnetic order in a metal."], "caution": "Some of these results are doubtful; see the notes after them.", "values": {"lines_allowed_by_symmetry": 18, "strongest_line_cm-1": null, "strongest_line_percent_of_area": null, "strongest_line_efficiency_1e-9_per_cm_per_sr": null, "total_efficiency_1e-9_per_cm_per_sr": null, "lines": [{"frequency_cm-1": 111, "symmetry": "Ag", "kinetic_energy_and_motion": "Re 91%"}, {"frequency_cm-1": 119, "symmetry": "B2g", "kinetic_energy_and_motion": "Re 94%"}, {"frequency_cm-1": 132, "symmetry": "Ag", "kinetic_energy_and_motion": "Re 97%"}, {"frequency_cm-1": 144, "symmetry": "B1g", "kinetic_energy_and_motion": "Re 98%"}, {"frequency_cm-1": 146, "symmetry": "B3g", "kinetic_energy_and_motion": "Re 93%"}, {"frequency_cm-1": 158, "symmetry": "B1g", "kinetic_energy_and_motion": "Re 98%"}, {"frequency_cm-1": 159, "symmetry": "Ag", "kinetic_energy_and_motion": "Re 99%"}, {"frequency_cm-1": 175, "symmetry": "B1g", "kinetic_energy_and_motion": "Re 99%"}, {"frequency_cm-1": 177, "symmetry": "B3g", "kinetic_energy_and_motion": "Re 100%"}, {"frequency_cm-1": 184, "symmetry": "Ag", "kinetic_energy_and_motion": "Re 96%"}, {"frequency_cm-1": 186, "symmetry": "B1g", "kinetic_energy_and_motion": "Re 99%"}, {"frequency_cm-1": 202, "symmetry": "B2g", "kinetic_energy_and_motion": "Re 99%"}, {"frequency_cm-1": 309, "symmetry": "Ag", "kinetic_energy_and_motion": "Si 92%"}, {"frequency_cm-1": 320, "symmetry": "B1g", "kinetic_energy_and_motion": "Si 97%"}, {"frequency_cm-1": 399, "symmetry": "B3g", "kinetic_energy_and_motion": "Si 93%; stretches Re–Si"}, {"frequency_cm-1": 402, "symmetry": "B2g", "kinetic_energy_and_motion": "Si 93%; stretches Re–Si"}, {"frequency_cm-1": 425, "symmetry": "Ag", "kinetic_energy_and_motion": "Si 90%; stretches Re–Si"}, {"frequency_cm-1": 431, "symmetry": "B1g", "kinetic_energy_and_motion": "Si 96%; stretches Re–Si"}], "optical_modes_by_where_symmetry_allows_them": {"Raman": "6Ag + 6B1g + 3B2g + 3B3g", "infrared": "3B1u + 7B2u + 7B3u", "neither Raman nor infrared": "4Au"}}, "structure": {"cell": {"a": 7.13, "b": 7.614, "c": 4.144}, "sites": [["Gd", "2a", 0, 0, 0], ["Re", "4g", 0.1541, 0.3946, 0], ["Re", "4g", 0.4193, 0.1598, 0], ["Si", "4g", 0.2763, 0.6952, 0]], "relaxed_in": "r²SCAN", "starting_structure": "a calculated one from the Materials Project"}, "ground_state": {"method": "r²SCAN", "program": "dft", "energy_above_hull_meV_per_atom": 0, "magnetic_order": "antiferromagnetic", "kind_of_order_is_decided_in_this_method": false}, "notes_on_the_results": {"notes": ["In r²SCAN the crystal has no gap, so any laser would be in resonance.", "A separate calculation of its harmonic spectrum, by frozen waves, found no imaginary mode at its own wavevectors.", "The remaining notes are on the crystal's structure and ground state.", "The crystal's relaxation began in space group P4_2/mnm with 14 atoms in the primitive cell, and didn't keep that symmetry.", "The magnetic order is undecided, since the lowest states are too close to rank with confidence.", "The pattern of the opposed spins is in doubt, since the order that was lowest in rougher runs seems to lack a change of structure by which the ground state gained."]}, "run_times": {"this_property": ["r²SCAN finite-difference Γ-point phonons with their ground state (28 atoms, 192 k-points, spin-polarised): 4.4 h on 16 vCPUs (Intel Xeon)."]}}